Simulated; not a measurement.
{"formula": "ScSbSe3", "space_group": "R3m", "property": "point defect", "of": {"defect": "interstitial Se"}, "method": {"name": "HSE06 supercell at one k-point, with the atoms held where r²SCAN+rVV10 left them after a search in PBEsol, and corrected for its size", "program": "VASP 6.6.1, with our DFT code for the band gap and the permittivities, and pydefect 0.10.1 for the correction"}, "notes": ["Charges from 0 to −2 were calculated, in a supercell of 50 atoms whose images lie 10.4 Å apart. There, at one mean-value k-point, away from Γ, VASP relaxed nine defect structures with PBEsol, and then, with r²SCAN+rVV10, the best at each charge that the defect held. A relaxation stops, often at its first step in the second functional, once it is predicted to gain under 4 meV more in the first or 8 meV in the second, and that gain is counted. One that runs out of steps may have up to 50 meV left. The size correction (after Kumagai and Oba) uses a static permittivity of 12 to 53 by axis.", "The remaining notes are on the crystal's structure and ground state.", "Without spin–orbit coupling, a narrow gap in r²SCAN+rVV10 of a compound of Sb, Te, Hg or Tl can be too wide as well as too narrow.", "With spin–orbit coupling a gap in r²SCAN+rVV10 is usually too narrow, so it needn't be nearer the real one than the gap without."], "caution": "Some of these results are doubtful; see the notes after them.", "structure": {"cell": {"a": 3.935, "c": 28.501}, "sites": [["Sc", "3a", 0, 0, 0], ["Sb", "3a", 0, 0, 0.2031], ["Se", "3a", 0, 0, 0.38], ["Se", "3a", 0, 0, 0.6077], ["Se", "3a", 0, 0, 0.8157]], "relaxed_in": "r²SCAN+rVV10", "starting_structure": "a calculated one, made by putting other elements into a structure from the Materials Project or the Crystallography Open Database and relaxing it with the learned potential PET-OMat"}, "values": {"host_band_gap_eV": 1.24}, "ground_state": {"method": "r²SCAN+rVV10", "program": "our DFT code", "energy_above_hull_meV_per_atom": 41, "magnetic_order": "none"}, "notes_on_the_results": {"notes": ["VASP then ran HSE06 on two of the defect's structures and on the perfect cell, with the atoms held. Those are the states that were stable in r²SCAN or might become so, and the hybrid hasn't tested any other charge. The valence-band top is the perfect cell's highest level, moved by r²SCAN's step from its k-point to the true top, and the gap of 1.2 eV is HSE06's by our DFT code. These values leave out spin–orbit coupling, which narrows the ground state's gap by 0.26 eV.", "As the Fermi level rises through the gap, the defect's charge seems to go from 0 to −2. (0/−2) isn't settled: at a charge of −1, the search for a trapped hole found only one that has at most a quarter of its orbital on any one atom, and whose depth this method can't give. Whatever that state's energy, the charges 0 and −2 cross 0.48 eV above the valence-band top and 0.76 eV below the conduction-band bottom. The charge of 0 may not be stable at all, since the state at a charge of −1 may lie lower. No positive state was found to be stable in the gap.", "Counting from the valence-band top, the study from r²SCAN+rVV10's energies, in the same gap, has (0/−2) unsettled at 0.37 eV.", "At a charge of −2, it has 3 Sb at 2.56 to 2.86 Å and 2 Se at 3.01 to 3.04 Å, and one Sb atom has moved 2.4 Å away from it. At a charge of 0, it has 1 Se at 2.33 Å and 2 Sc at 2.54 to 2.75 Å, and one Se atom has moved 1.2 Å away from it.", "No run was made at a positive charge, since the search stops where PBEsol shows no level of the defect's own for more holes, so such a state isn't ruled out.", "Only its likeliest places were calculated, so a lower one may have been missed. At a charge of −2 it has pushed one Sb so far that it may have taken that atom's site, and left that atom as the interstitial. The two may then cost less apart. Only the nearest neighbours are listed, so longer bonds may be left out.", "The remaining notes are on the crystal's structure and ground state.", "Another structure of this formula, one from Alexandria in space group P2_1/m, lies 14 meV per atom below the crystal."], "on_the_method": {"known_error": "This sort of defect wasn't checked systematically, but donors' levels deeper than 0.1 eV were 0.3 eV from measured ones on average, and anion vacancies' 0.5 eV."}}, "run_times": {"this_property": ["Our DFT code, r²SCAN single point, 2 runs (5 atoms): 6 s (100 k-points) and 7 s (392 k-points) on 4 vCPUs (AMD EPYC).", "Our DFT code, r²SCAN single point with band energies, 4 runs (5 atoms, 100 k-points): from 7 s (bands at 60 k-points) to 9 s (bands at 19 k-points) on 4 vCPUs (AMD EPYC), summing to 31 s.", "Our DFT code, HSE06 single point with band energies (5 atoms, 121 k-points, bands at 3 k-points): 56 s on 16 vCPUs (AMD EPYC).", "Our DFT code, r²SCAN single point with band energies (5 atoms, 169 k-points, bands at 4 k-points): 7 s on 4 vCPUs (AMD EPYC).", "Our DFT code, r²SCAN DFPT Γ-point phonons, permittivity and Born charges with their ground state (5 atoms, 242 k-points, further k-points of its own for the field's response): 38 s on 16 vCPUs (AMD EPYC).", "pydefect, finite-size charge corrections, 13 runs: 2 to 3 s each on 4 vCPUs (Intel Xeon), summing to 29 s.", "Its runs, timed or not, include those on the perfect crystal, and the semilocal search for the defect's structures."]}}